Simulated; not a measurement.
{"formula": "NaCr(CO3)(SO4)", "space_group": "P2_1", "property": "effective masses", "method": {"name": "r²SCAN+U without spin–orbit coupling or phonons, as the bare bands' conductivity masses, averaged over each edge's carriers at 300 K", "program": "The DFT code and BoltzTraP2 26.3.1"}, "notes": ["A carrier's mass is the harmonic mean over directions.", "The distance to the next band is the least at one k-point, among the states within 0.1 eV of the edge.", "The masses are averaged over magnetic domains.", "The moments are held in their order, which a real crystal may have lost at 300 K. Another order, even of nearly the same energy, can halve or double a heavy mass.", "Values are capped at 50 mₑ. A heavier mass is only rough, and the interpolation's noise can make it far too light.", "These masses can depend strongly on the U, and with the same U two codes differed by a quarter in one of our tests. Real carriers in such a crystal may hop as small polarons, which are left out.", "The remaining notes are on the crystal's structure and ground state.", "In our tests on oxides, the gap in r²SCAN with a U missed measured ones by 0.5 eV on average, and was about as often too wide as too narrow.", "r²SCAN+U can choose the wrong magnetic order, or give one to a crystal that really has none."], "caution": "Some of these results are doubtful; see the notes after them.", "structure": {"cell": {"a": 4.878, "b": 6.294, "c": 9.047, "beta": 92.25}, "sites": [["Na", "2a", 0.0269, 0, 0.3972], ["Cr", "2a", 0.254, 0.6009, 0.1646], ["C", "2a", 0.4179, 0.5922, 0.4152], ["S", "2a", 0.2873, 0.103, 0.0768], ["O", "2a", 0.1167, 0.1043, 0.9408], ["O", "2a", 0.1533, 0.6113, 0.3748], ["O", "2a", 0.2298, 0.2854, 0.1733], ["O", "2a", 0.2291, 0.9162, 0.1701], ["O", "2a", 0.4212, 0.6012, 0.9633], ["O", "2a", 0.43, 0.0958, 0.6998], ["O", "2a", 0.4988, 0.5706, 0.5451]], "relaxed_in": "r²SCAN+U (U = 1 eV on Cr)", "starting_structure": "a calculated one from the Alexandria database"}, "values": {"electron_mass_mₑ": 3.2, "electron_masses_by_direction_mₑ": {"along b": 1.1, "along a": "over 50", "normal to the ab plane": "over 50"}, "electron_density_of_states_mass_mₑ": 9.1, "effective_density_of_conduction_states_at_300_K_per_cm3": 6.9e+20, "distance_to_the_next_conduction_band_of_its_spin_eV": 0.12, "hole_mass_mₑ": 13, "hole_masses_by_direction_mₑ": {"along [101]": 6.3, "along b": 15, "at 27° from a": "over 50"}, "hole_density_of_states_mass_mₑ": 13, "effective_density_of_valence_states_at_300_K_per_cm3": 1.2e+21, "distance_to_the_next_valence_band_of_its_spin_eV": 0.04}, "ground_state": {"method": "r²SCAN+U", "program": "dft", "energy_above_hull_meV_per_atom": 66, "magnetic_order": "antiferromagnetic"}, "notes_on_the_results": {"notes": ["Electrons: 1.08 mₑ along b, 160 along a and 11000 normal to the ab plane, with a harmonic mean of 3.22. Their density-of-states mass, with all bands and valleys, is 9.09 mₑ. At the edge's own wavevector, the next band of its spin lies 0.16 eV higher. Among the states within 0.1 eV of the edge, that vertical distance falls to about 0.12 eV.", "Holes: 6.30 mₑ along [101], 14.8 along b and 450 at 27° from a, with a harmonic mean of 13.1. Their density-of-states mass, with all bands and valleys, is 12.9 mₑ. At the edge's own wavevector, the next band of its spin lies 0.21 eV lower. Among the states within 0.1 eV of the edge, that vertical distance falls to about 0.04 eV.", "The magnetic cell is twice as large as the crystal's primitive cell. That folds the bands, so the next band can be the same one, brought from another wavevector."], "on_the_method": {"known_error": "We have no test on magnets or on bands as narrow as its electrons' and holes', whose masses depend strongly on the functional and the U, and whose real carriers often hop as small polarons."}}, "run_times": {"this_property": ["r²SCAN+U single point with band energies, 6 runs (44 atoms, 64 k-points, spin-polarised): from 53 s (bands at 1 k-point) to 13 min (bands at 320 k-points) on 16 vCPUs (Intel Xeon), summing to 44 min.", "BoltzTraP2, band interpolation and Boltzmann transport (44 atoms, 18 bands, 608 irreducible k-points): 12 s on 4 vCPUs (AMD EPYC).", "Together these used 12 vCPU-hours."]}}